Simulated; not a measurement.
{"formula": "FeGa2F9", "space_group": "P-3m1", "property": "electronic permittivity and Born charges", "method": {"name": "HSE06 perturbation theory, with the ions held, on the structure from r²SCAN+U (U = 2.5 eV on Fe), in its magnetic order and averaged over that order's domains", "program": "dft", "known_error": "In our tests of HSE06 on 15 magnetic insulators, beside four in which it gave no value or didn't finish, the electronic permittivity was typically 6% from the measured one, and no crystal's mean error was much over 10%, except in two compounds of Eu, whose values were 20 and 51% too high."}, "notes": ["The indices and the reflectance, at normal incidence, hold well below the gap and above the vibrations, and the polarisability is by Clausius and Mossotti's relation. A single permittivity is a mean over directions, and the single index and the reflectance follow from the mean electronic permittivity. The principal indices are listed lowest first, and the birefringence is their spread.", "Tensors have x along a and y in the plane of a and b, and a Born tensor is that of the atom at its site's listed position, with a row for each direction of the field. An element's sites are numbered in the structure's order.", "The structure's stability wasn't tested in HSE06.", "The remaining notes are on the crystal's structure and ground state.", "In our tests on five chlorides and bromides, the gap in r²SCAN with a U was up to 1.5 eV too narrow. We have tested no fluoride, whose gap may be several eV too narrow.", "r²SCAN+U can choose the wrong magnetic order, or give one to a crystal that really has none."], "values": {"electronic_permittivity": 2.12, "refractive_index": 1.46, "principal_refractive_indices": [1.456, 1.458, 1.458], "birefringence": 0.002, "reflectance_below_the_gap": 0.035, "electronic_polarisability_Å3_per_formula_unit": 10.7, "electronic_permittivity_tensor": [[2.13, 0, 0], [0, 2.13, 0], [0, 0, 2.12]], "born_charges_e": [{"site": "Fe", "mean": 3.59, "tensor": [[3.62, 0, 0], [0, 3.62, 0], [0, 0, 3.52]]}, {"site": "Ga", "mean": 3.44, "tensor": [[3.43, 0, 0], [0, 3.43, 0], [0, 0, 3.48]]}, {"site": "F1", "mean": -1.12, "tensor": [[-0.7, 0, 0], [0, -1.5, -0.56], [0, -0.65, -1.16]]}, {"site": "F2", "mean": -1.18, "tensor": [[-1.46, 0.47, -0.67], [0.47, -0.93, 0.38], [-0.62, 0.36, -1.16]]}]}, "structure": {"cell": {"a": 5.366, "c": 6.575}, "sites": [["Fe", "1a", 0, 0, 0], ["Ga", "2d", "1/3", "2/3", 0.3366], ["F", "3f", 0.5, 0, 0.5], ["F", "6i", 0.1688, 0.8312, 0.1704]], "relaxed_in": "r²SCAN+U (U = 2.5 eV on Fe)", "starting_structure": "a calculated one, made by putting other elements into a structure from the Materials Project or the Crystallography Open Database and relaxing it with the learned potential PET-OMat"}, "ground_state": {"method": "r²SCAN+U", "program": "dft", "energy_above_hull_meV_per_atom": 28, "magnetic_order": "antiferromagnetic"}, "run_times": {"this_property": ["HSE06 single point (24 atoms, 12 k-points, spin-polarised): 35 s on 16 vCPUs (Intel Xeon).", "HSE06 DFPT permittivity and Born charges with their ground state (24 atoms, 12 k-points, further k-points of its own for the field's response, spin-polarised): 5.6 min on 32 vCPUs (Intel Xeon).", "Together these used 3.1 vCPU-hours."]}}